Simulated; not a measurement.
{"formula": "Ni2TaGa", "space_group": "P6_3/mmc", "property": "magnetic moments under pressure", "method": {"name": "r²SCAN, from cells of slightly less and more volume with the shape and atoms relaxed, at 0 K", "program": "dft", "known_error": "In our tests of r²SCAN on three strongly magnetic metals, the net moment's fall with pressure was within 12% of the measured one in two of them, but three times too small in YFe₂, and in 29 crystals whose d ln m/d ln V was 1 or more, another meta-GGA found no magnetic order in half, and typically differed by a factor of two in the rest."}, "notes": ["The values leave out spin–orbit coupling."], "caution": "The crystal's structure or ground state is in some doubt; see the notes after the results.", "structure": {"cell": {"a": 4, "c": 7.663}, "sites": [["Ni", "4f", "1/3", "2/3", 0.5878], ["Ta", "2c", "1/3", "2/3", 0.25], ["Ga", "2a", 0, 0, 0]], "relaxed_in": "r²SCAN", "starting_structure": "a calculated one from the Alexandria database"}, "values": {"log_moment_slope_with_log_volume": 1.39, "hydrostatic_bulk_modulus_GPa": 212}, "ground_state": {"method": "r²SCAN", "program": "dft", "energy_above_hull_meV_per_atom": 0, "magnetic_order": "ferromagnetic", "kind_of_order_is_decided_in_this_method": false}, "notes_on_the_results": {"notes": ["With 2% less and more volume (steps of 0.02 in ln V), and the shape and atoms relaxed, in the same magnetic order, the pressure changes by +4.44 and −4.05 GPa, which is a bulk modulus of 212 GPa. Each 1% of volume changes a by 0.34% and c by 0.32%.", "The integral of the spin density's size, which is 0.06 μB per atom, changes by −2.90% when squeezed and by +2.67% when stretched, so d ln m/d ln V is 1.39. The net moment changes by −0.006 and +0.005 μB per formula unit.", "The remaining notes are on the crystal's structure and ground state.", "The magnetic order is undecided, since the lowest states are too close to rank with confidence. DFT often gives a metal weak moments that the real one lacks, so this one's may not be real."]}, "run_times": {"this_property": ["r²SCAN relaxation in a fixed cell, 5 runs (8 atoms, 1,008 k-points, spin-polarised): from 9 s (1 step) to 25 s (3 steps) on 16 vCPUs (Intel Xeon), summing to 85 s."]}}